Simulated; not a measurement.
{"formula": "Ca5Al2Ge2N8", "space_group": "Pbcn", "property": "refractive index and optical absorption", "method": {"name": "r²SCAN by independent particles, moved to HSE06's gap, without excitons, local fields, phonons or spin–orbit coupling", "program": "dft", "known_error": "In our tests on 54 crystals with direct gaps over 1.2 eV, it missed the refractive index measured below the gap by 3% on average, while Abbe numbers were about a quarter too high, and absorption near the edge was often only half the measured."}, "notes": ["The onsets share the error of HSE06's gap. In our tests on 150 semiconductors to which it gave 1 to 4 eV, HSE06 missed the measured gap by 0.3 eV on average, and was up to about 1 eV too narrow in ionic ones.", "The remaining notes are on the crystal's structure and ground state.", "The gap in r²SCAN is typically 20 to 30% too narrow, by our tests."], "structure": {"cell": {"a": 9.317, "b": 6.212, "c": 15.8}, "sites": [["Ca", "4c", 0, 0.121, 0.25], ["Ca", "8d", 0.1417, 0.1305, 0.5762], ["Ca", "8d", 0.2, 0.1778, 0.8958], ["Al", "8d", 0.1458, 0.4114, 0.7373], ["Ge", "8d", 0.0022, 0.3986, 0.426], ["N", "8d", 0.0185, 0.4133, 0.8359], ["N", "8d", 0.0486, 0.1218, 0.4047], ["N", "8d", 0.1493, 0.4912, 0.0046], ["N", "8d", 0.2315, 0.1433, 0.7321]], "relaxed_in": "r²SCAN", "starting_structure": "a guess, made by putting other elements into another crystal's structure, and relaxing or resizing it with learned potentials"}, "values": {"refractive_index_at_long_wavelengths": 2.2, "electronic_permittivity": 4.83, "refractive_index_at_589_nm": 2.28, "refractive_index_at_589_nm_by_polarisation": {"along a": 2.25, "along b": 2.31, "along c": 2.27}, "birefringence_at_long_wavelengths": 0.052, "birefringence_at_589_nm": 0.064, "abbe_number": 21, "onset_of_direct_absorption_at_1_per_μm_eV": 3.83, "onset_above_band_gap_eV": 0.27, "onset_of_direct_absorption_at_10_per_μm_eV": 4.49, "direct_absorption_at_589_nm_per_μm": 0, "efficiency_of_an_ideal_solar_cell_0.5_μm_thick_by_direct_absorption_percent": 0.3}, "ground_state": {"method": "r²SCAN", "program": "dft", "energy_above_hull_meV_per_atom": 0, "magnetic_order": "none"}, "notes_on_the_results": {"notes": ["Every transition is moved up by 0.63 eV, which makes the least direct gap 3.57 eV, as in HSE06. That is also its band gap.", "The transition across r²SCAN's least direct gap, at Γ, is weak: its Kane energy 2|p|²/m is 0.13 eV, as a mean over polarisations (0.00 along a, 0.39 along b and 0.00 along c). That is summed over the 2 transitions within about 0.03 eV of the lowest. The first transition at that point whose mean Kane energy is 1 eV or more lies 0.32 eV higher.", "Some polarisation reaches 1 per μm at 3.80 eV, and at 4.18 eV all of them do, a spread of 0.38 eV. By axis, it is first reached at 4.18 eV along a, 3.80 eV along b and 3.90 eV along c.", "Up to 11 eV, the mean ε₂, smoothed by 0.1 eV, has a peak of 6.7 at 6.8 eV."]}, "run_times": {"this_property": ["HSE06 single point with band energies (68 atoms, 8 k-points, bands at 2 k-points): 53 s on 32 vCPUs (Intel Xeon).", "r²SCAN single point with independent-particle optics (68 atoms, 24 k-points, 12-point k-mesh for the optics, 545 bands, k·p interpolation between the k-points): 4.9 min on 16 vCPUs (Intel Xeon).", "r²SCAN single point with independent-particle optics (68 atoms, 24 k-points, 1 k-point for the optics, 204 empty bands): 55 s on 16 vCPUs (Intel Xeon).", "Together these used 2.0 vCPU-hours."]}}